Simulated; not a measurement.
{"material": "amorphous Mo₅₂W₃₃B₁₅", "nominal_atomic_percent": {"B": 15.0, "Mo": 52.0, "W": 33.0}, "how_its_cells_were_made": "The learned potential PET-MAD-S 1.6 cooled 6 melts of about 100 atoms (starting temperature 4500 K) at 120 K/ps, with its pressure corrected to DFT's, to 45% of their starting temperature, and then to 300 K in a few ps. VASP, in r²SCAN at one k-point, without spin, then relaxed each glass's atoms and volume at 0 K. So fast a quench leaves more disorder than a real glass has, and the composition may really crystallise or unmix.", "cell": "Number 1 of 5. One cell's values scatter about the glass's.", "atoms_in_the_cell": {"B": 14, "Mo": 50, "W": 32}, "structure": {"method": "A learned potential's quench, relaxed in r²SCAN by VASP.", "cubic_cell_side_angstrom": 11.239, "positions_angstrom": {"B": [[9.4, 7.1, 1.77], [2.6, 9.5, 4.07], [5.86, 10.39, 10.08], [9.19, 1.38, 3.52], [5.66, 10.54, 3.29], [8.65, 5.02, 6.58], [2.96, 0.54, 7.03], [0.81, 9.6, 7.63], [10.24, 3.61, 9.16], [0.17, 5.56, 0.14], [2.42, 2.77, 10.72], [5.31, 4.75, 0.97], [3.82, 8.76, 8.35], [7.25, 10.52, 2.74]], "Mo": [[7.13, 0.94, 9.85], [1.99, 2.77, 5.77], [10.9, 10.53, 9.92], [7.91, 7.61, 0.15], [3.5, 7.0, 6.46], [1.54, 7.98, 8.92], [3.89, 4.36, 7.62], [6.65, 3.13, 0.12], [4.56, 2.05, 6.4], [10.83, 1.08, 1.65], [5.12, 7.06, 0.61], [4.06, 4.83, 4.95], [9.35, 10.29, 3.51], [3.87, 2.83, 1.41], [4.81, 10.9, 5.37], [5.95, 3.93, 2.96], [2.72, 9.51, 6.5], [1.16, 3.77, 1.03], [10.22, 7.66, 3.83], [10.35, 5.84, 8.12], [9.97, 9.18, 1.23], [8.1, 3.79, 8.4], [8.91, 2.73, 5.61], [2.41, 0.37, 4.83], [6.16, 6.55, 4.36], [4.81, 10.91, 8.21], [3.52, 5.66, 2.17], [7.43, 9.96, 7.78], [1.63, 5.21, 6.69], [3.64, 10.95, 2.36], [10.73, 5.32, 5.23], [9.94, 9.15, 7.92], [10.98, 3.22, 7.12], [10.66, 3.18, 3.64], [5.54, 8.38, 6.8], [6.26, 5.81, 7.24], [9.22, 4.99, 10.74], [8.27, 9.82, 10.25], [1.73, 1.86, 2.84], [0.23, 9.73, 5.32], [9.15, 11.1, 6.09], [8.37, 3.05, 2.19], [6.49, 3.78, 5.68], [8.72, 7.58, 6.02], [7.02, 1.25, 7.01], [10.16, 5.02, 2.06], [8.33, 5.33, 4.3], [4.46, 1.02, 10.73], [9.33, 2.38, 10.91], [6.4, 5.44, 10.07]], "W": [[5.62, 2.8, 8.76], [4.23, 2.28, 3.9], [1.75, 4.57, 3.67], [2.28, 10.72, 9.06], [0.45, 1.98, 9.85], [2.87, 2.09, 8.67], [1.17, 4.63, 9.49], [7.35, 5.57, 1.61], [8.19, 7.11, 8.66], [0.44, 7.52, 6.46], [9.41, 1.14, 8.41], [4.64, 8.54, 4.09], [2.25, 6.6, 11.16], [7.53, 8.18, 2.76], [0.61, 6.98, 1.95], [3.8, 9.2, 10.61], [1.96, 7.3, 4.27], [8.42, 0.38, 1.22], [6.98, 1.17, 4.19], [11.11, 0.94, 4.63], [5.97, 9.72, 1.0], [1.99, 0.7, 0.36], [3.9, 4.38, 10.51], [10.62, 7.42, 10.37], [3.92, 6.58, 9.07], [0.62, 0.53, 7.24], [1.28, 9.31, 0.27], [6.0, 8.25, 9.45], [0.85, 9.96, 2.76], [3.13, 8.39, 1.98], [5.98, 1.14, 1.8], [7.12, 9.65, 5.0]]}}, "density": {"method": "The volume that VASP's r²SCAN gave after the learned potential's quench.", "known_error": "Against 31 measured amorphous metals it was 3% high on average, and its root-mean-square error in a change was 9%.", "g_per_cm3": 12.7}, "resistivity": {"method": "Calculated by the Kubo–Greenwood formula, in r²SCAN without spin, by our plane-wave PAW DFT code, at 500 eV on a shifted 3×3×3 mesh. The formula's delta function is broadened to a half-width of 0.1 eV at 1/e of its height. The conductivity is averaged over the axes. The structure is VASP's relaxed one, with no thermal motion, so the temperature enters only by the Fermi function. Spin–orbit coupling, localisation beyond the cell, and a real sample's impurities, voids and surfaces are left out.", "known_error": "It narrowly missed our bar on 93 measured amorphous metals with under 40% of Mn, Fe and Co. It was about 10% low on average, and the root-mean-square error of the logarithm was 26% (32% among films), against 53% for one constant. By a split made afterwards, the 71 that are based on transition metals give 21% against 28%, with 83% of clearly different pairs in the right order, where our bar is 85%. All ten that measure over 300 µΩ cm came out at 0.4 to 0.7 of that. Only one of the 93 held nitrogen, and none was a boride or phosphide of an early transition metal.", "at_300_k_microohm_cm": 132.0, "at_other_broadenings_microohm_cm": {"0.05 eV": 148.0, "0.2 eV": 130.0, "0.4 eV": 127.0}, "notes_on_the_results": {"cautions": ["Among the checked alloys that were calculated at 100 to 200 µΩ cm, one constant did as well as this method (22%), so a small difference from another such alloy may not be real."]}}, "density_of_states": {"method": "Our sums over the same levels, in r²SCAN without spin, by our plane-wave PAW DFT code, each broadened by exp(−x²/s²) with s = 0.15 eV, and counting both spins.", "known_error": "It wasn't checked against measurements. A measured Sommerfeld coefficient is larger than the bare one, by the electrons' coupling to vibrations and spins.", "at_the_fermi_level_per_ev_and_atom": 0.65}, "run_times": ["r²SCAN ground state and Kubo–Greenwood sums in our DFT code (96 atoms): 193 s on 16 vCPUs (AMD EPYC)."]}